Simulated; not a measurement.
{"formula": "CsIn2AcBr6", "space_group": "R3", "property": "electric field gradients and quadrupole couplings", "method": {"name": "r²SCAN+rVV10", "program": "dft", "known_error": "In our tests on 74 crystals, 83 quadrupole couplings of various elements lay typically 10% from the measured ones, and within 25% four times in five, though small ones can be far off."}, "notes": ["The gradients are for atoms at rest. Vzz is the tensor's principal value of largest size. A coupling is the size of eQVzz/h, for the isotope's tabulated quadrupole moment Q (Stone, IAEA, INDC(NDS)-0833, 2021). A site's number counts its element's sites in the structure's order.", "Spin–orbit coupling is left out, which can move the gradients at and beside In. In our tests it moved some heavy elements' by next to nothing, and Bi's in Bi₂Se₃ by over half.", "We haven't compared a gradient at Ac with measurement, so the known error doesn't cover it.", "The remaining notes are on the crystal's structure and ground state.", "The gap of a halide in r²SCAN+rVV10 is typically 25 to 35% too narrow, by our tests."], "caution": "Some of these results are doubtful; see the notes after them.", "structure": {"cell": {"a": 8.581, "c": 18.669}, "sites": [["Cs", "3a", 0, 0, 0], ["In", "3a", 0, 0, 0.2487], ["In", "3a", 0, 0, 0.7704], ["Ac", "3a", 0, 0, 0.5428], ["Br", "9b", 0.049, 0.319, 0.1415], ["Br", "9b", 0.0962, 0.706, 0.3222]], "relaxed_in": "r²SCAN+rVV10", "starting_structure": "a calculated one from the Alexandria database"}, "values": {"sites": {"Cs": {"Vzz_1e21_V_per_m2": 5.88, "asymmetry": 0.0, "isotope": "133Cs", "quadrupole_coupling_size_MHz": 0.488, "highest_NQR_line_MHz": 0.105}, "In1": {"Vzz_1e21_V_per_m2": 0.31, "asymmetry": 0.0, "isotope": "115In", "quadrupole_coupling_size_MHz": 5.82, "highest_NQR_line_MHz": 0.97}, "In2": {"Vzz_1e21_V_per_m2": -3.85, "asymmetry": 0.0, "isotope": "115In", "quadrupole_coupling_size_MHz": 71.8, "highest_NQR_line_MHz": 12.0}, "Ac": {"Vzz_1e21_V_per_m2": 7.37, "asymmetry": 0.0}, "Br1": {"Vzz_1e21_V_per_m2": 4.41, "asymmetry": 0.83, "Vzz_axis": "at right angles to c", "isotope": "79Br", "quadrupole_coupling_size_MHz": 32.9, "highest_NQR_line_MHz": 18.3}, "Br2": {"Vzz_1e21_V_per_m2": -7.85, "asymmetry": 0.87, "Vzz_axis": "at right angles to c", "isotope": "79Br", "quadrupole_coupling_size_MHz": 58.6, "highest_NQR_line_MHz": 32.7}}}, "ground_state": {"method": "r²SCAN+rVV10", "program": "dft", "energy_above_hull_meV_per_atom": 102, "magnetic_order": "none"}, "notes_on_the_results": {"notes": ["By Löwdin's projections, Br1's p orbital along the axis of Vzz holds 1.76 electrons, and the two across it 1.80 each on average; Br2's p orbital along the axis of Vzz holds 1.83 electrons, and the two across it 1.76 each on average. These counts move charge from anions to cations, so they compare only between sites with like neighbours, and to about 0.03 electron. In our tests an imbalance of under 0.2 electron followed the gradient poorly.", "Where the asymmetry is near 1, Vzz's sign and axis say little.", "The remaining notes are on the crystal's structure and ground state.", "The crystal's relaxation moved far from the starting structure."]}, "run_times": {"this_property": ["r²SCAN+rVV10 single point with electric field gradients (10 atoms, 98 k-points): 45 s on 4 vCPUs (Intel Xeon).", "r²SCAN+rVV10 single point (10 atoms, 98 k-points): 59 s on 4 vCPUs (Intel Xeon).", "Together these used 6.9 vCPU-minutes."]}}